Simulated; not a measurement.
{"subject": "InSb with Si on 1.56% of the In sites (2.3×10²⁰ cm⁻³)", "series": ["Dopants on 1.56% of the In sites of InSb (2.3×10²⁰ cm⁻³)", "Si on In in InSb"], "host": {"name": "InSb", "space_group": "F-43m", "conventional_vectors_ang": {"a": [6.521, 0.0, 0.0], "b": [0.0, 6.521, 0.0], "c": [0.0, 0.0, 6.521]}, "about": "Its lattice was relaxed beforehand in our DFT code, with r²SCAN+rVV10.", "conduction_edge_at": "Γ", "valence_edge_at": "Γ"}, "cell": {"about": "One neutral dopant in a periodic cell with the undoped lattice, so the dopants form an ordered array, all of them substitutional, with no pairs, clusters or compensating defects. It doesn't show whether so much can be dissolved, or how much of it would be active in a real sample. In particular, one neutral dopant can't form a negative DX centre by taking another's electron.", "formula": "In63Sb64Si", "nearest_dopants_apart_ang": 18.4, "vectors_ang": [[0.0, 13.041, 13.041], [13.041, 0.0, 13.041], [13.041, 13.041, 0.0]]}, "structure": {"method": "r²SCAN in VASP 6.6.1 (our patched build), on a k-mesh of 3×3×3, through Γ, with our own optimiser. PBEsol first relaxed 6 starts with no symmetry in a cell of 64 atoms: the dopant on its site, with its neighbours moved out or in, with a bond broken in either of two ways, and shaken. r²SCAN then relaxed the lowest few there, each with the symmetry that it nearly had, and the best once more with no symmetry and a bond stretched. The lowest, and up to three others that might be lower at this concentration, were then relaxed in this cell. A form with less symmetry is taken only if it's lower by about 0.03 eV. In r²SCAN, a dopant whose valence differs from the replaced atom's began with a moment, and unless one is given lost it, or was lower without it. A hybrid's own relaxation, which wasn't run, might trap a carrier that this leaves free.", "site": "In site, beside 4 Sb", "point_group": "-43m", "keeps_the_site's_symmetry": true, "dopant's_move_ang": 0.0, "bonds_ang": ["Sb 2.650", "Sb 2.650", "Sb 2.650", "Sb 2.650"], "the_replaced_atom's_bonds_ang": ["Sb 2.824", "Sb 2.824", "Sb 2.824", "Sb 2.824"], "atoms_near_the_dopant_ang": ["Si 0.000 0.000 0.000", "Sb 1.530 -1.530 -1.530", "Sb -1.530 -1.530 1.530", "Sb 1.530 1.530 1.530", "Sb -1.530 1.530 -1.530"]}, "lattice_strain": {"no_result": "It's left out, as this cell's k-mesh is too coarse. "}, "bands": {"method": "Each method is a self-consistent run in VASP 6.6.1 (our patched build) on the structure above, with a Gaussian smearing of 0.08 eV and no spin–orbit coupling. Our own script unfolds its orbitals by projecting them on the host's Bloch states. A doped cell's band edge is where most of the weight of the host's edge state has gone, so the dopant's own states may lie in the gap beyond it. Where the dopant splits degenerate states, an edge or valley is the mean of those that fold onto one k-point of the cell. Changes are from the same cell with no dopant, and an edge's own shift is against the mean potential at the cores of the host's atoms beyond the dopant's neighbours. A share on an atom is that of the weight within all the atoms' spheres. Carriers count as free where over half of their orbital (or 35%, if that gives a whole number of them) lies on the host's few states nearest the edge, or nearly all on its nearest dozen, and the edge itself holds some. Two filled orbitals that share one such state evenly count as one. The plane waves reach 330 eV, with the PAW files In_d_GW, Sb_GW and Si_GW. The undoped host's Fermi surface for that many carriers comes from fine k-meshes of its primitive cell, in the same method, at 0 K, and gives the rigid bands' values. The unfolded band's shift and slope at 4 pairs of k-points then give the values with the dopant, and those with the same carriers in a uniform background in its place. Those points lie away from the array's Bragg planes, on HSE06's surface for the nearest of 0.5, 1, 2 or 3 carriers in the cell. An ordered array also slows an orbital just by mixing in the host's states that it folds nearby, as a random alloy wouldn't. So the slope is divided by that which the same mixture of up to 14 of the nearest would have in the rigid bands. The Fermi level and the edges keep the array's repulsion between those states, except among nearly level ones, whose mean is taken. The optical mass is ne²/ε₀ωp², with ωp unscreened, so a measured plasma edge lies lower by about √ε∞. It has no enhancement by phonons. None of these functionals has the carriers' dynamical screening, which narrows a real doped crystal's gap, and only the hybrid has part of their exchange. The absorption edge is the lowest vertical transition that the carriers don't block, whether or not it's allowed, with no excitons or band tails. The band that holds no carriers is taken to shift as its edge does. The array folds host states near the conduction edge onto each other, and the dopant's self-consistent potential mixes them. The scattering potential is the root-mean-square matrix element between those that first become nearly level, about 0.75 eV from the edge and 0.83 Å⁻¹ apart, times the cell's volume. Where a second band is nearly level at the same wavevector, the mean includes the element with it too, which may be zero by symmetry. In the Born approximation the rate of scattering between them goes as its square. It isn't a mobility, and says nothing of scattering between other states. It's left out where the dopant mixes them strongly with further levels.", "known_error": "The masses missed our check against measured plasma energies: for 10 pairs of host and dopant, HSE06's median error was 32%, and the meta-GGAs' 19 to 34%. In HSE06, Mo in In₂O₃ got no mass, and counts as a miss. P in Ge was within 1%, Sn in In₂O₃ about 10% too light, C in GaAs 45% too heavy, and Nb in SrTiO₃ 65% too light. Two labs' masses for Al in ZnO themselves differ by a factor of 1.8. The rise of the absorption edge, or of the Fermi level over the valence edge, missed our check: for 10 donors in oxides and GaN, HSE06's was always above the measured one, by a median of 0.24 eV, or 82%, and the meta-GGAs' by 0.23 to 0.29 eV. It had the right order in 39 of the 41 pairs of one lab's samples that differ by over 0.05 eV. The gap's narrowing by carriers missed our check: for Si in β-Ga₂O₃ and Zn in GaAs, HSE06 gave only about 12% of that inferred from measurements, and the meta-GGAs about 5%. In our tests on F in ZnO and Al in Si, a cutoff of 620 eV with finer grids moved the meta-GGAs' change of gap, Fermi level and mass by at most 1%. For Al in 54 atoms of Si, a finer k-mesh moved HSE06's by 3%, 1% and under 1%. The array's shape matters. For 147 dopants in two shapes of cell, scaled to one concentration, r²SCAN's change of gap differed by a median of 0.012 eV (28% of it), and for one in ten by over 0.04 eV, or more than its own size. Between two shapes of cell, for 120 donors and acceptors in r²SCAN, the dopant's effect on the Fermi level differed by a median of 0.006 eV (2% of its depth), and for one in ten by over 0.04 eV (9%). Its effect on the mass differed by under 4% of the mass for nine in ten. ", "r²SCAN, a meta-GGA": {"k_mesh": "3×3×3, through Γ", "spin": "It was run without spin.", "outcome": "Each dopant gives 1 free electron to the host's conduction band, or 2.3×10²⁰ cm⁻³.", "gap_change_eV": -0.071, "conduction_edge": {"shift_eV": -0.093, "weight_kept_percent": 92, "on_the_dopant_percent": 1.9}, "valence_edge": {"shift_eV": -0.022, "weight_kept_percent": 98, "on_the_dopant_percent": 0.1}, "free_electrons": {"with_the_dopant": {"fermi_level_above_the_conduction_edge_eV": 0.879, "fermi_level_above_the_valence_edge_eV": 0.914, "absorption_edge's_rise_eV": 0.843, "optical_mass_in_electron_masses": 0.159, "unscreened_plasma_energy_eV": 1.4}, "undoped_in_a_uniform_background": {"gap_change_eV": -0.001, "fermi_level_above_the_conduction_edge_eV": 0.841, "absorption_edge's_rise_eV": 0.875, "optical_mass_in_electron_masses": 0.159, "unscreened_plasma_energy_eV": 1.4}, "undoped_with_rigid_bands": {"fermi_level_above_the_conduction_edge_eV": 0.842, "absorption_edge's_rise_eV": 0.877, "optical_mass_in_electron_masses": 0.159, "unscreened_plasma_energy_eV": 1.4, "states_at_the_fermi_level_per_eV_cm3": 1.9e+21}, "rigid_bands'_change_with_spin_orbit_coupling": {"fermi_level's_depth_eV": -0.123, "optical_mass_percent": 0}}, "band_at_the_fermi_surface": {"slope_over_the_undoped_band's": 1.0, "at_each_pair_of_k_points": [1.0, 1.0, 1.0], "with_only_the_seven_nearest_put_down_to_the_array": 1.0, "with_the_array's_own_slowing": 1.0, "weight_kept_percent": 94, "on_the_dopant_percent": 2.1, "mostly_in_its_shell": "s", "on_the_replaced_atom_when_undoped_percent": 0.8}, "scattering_potential_for_electrons_eV_ang3": 310.0, "notes": ["At some of the sampled k-points the unfolded band isn't well defined, and the values rest on the others."]}, "TASK, a meta-GGA made for band gaps": {"k_mesh": "3×3×3, through Γ", "spin": "It was run without spin.", "outcome": "Each dopant gives 1 free electron to the host's conduction band, or 2.3×10²⁰ cm⁻³.", "gap_change_eV": -0.071, "conduction_edge": {"shift_eV": -0.095, "weight_kept_percent": 93, "on_the_dopant_percent": 2.1}, "valence_edge": {"shift_eV": -0.024, "weight_kept_percent": 99, "on_the_dopant_percent": 0.1}, "free_electrons": {"with_the_dopant": {"fermi_level_above_the_conduction_edge_eV": 0.931, "fermi_level_above_the_valence_edge_eV": 1.263, "absorption_edge's_rise_eV": 0.911, "optical_mass_in_electron_masses": 0.175, "unscreened_plasma_energy_eV": 1.33}, "undoped_in_a_uniform_background": {"gap_change_eV": -0.005, "fermi_level_above_the_conduction_edge_eV": 0.898, "absorption_edge's_rise_eV": 0.944, "optical_mass_in_electron_masses": 0.173, "unscreened_plasma_energy_eV": 1.34}, "undoped_with_rigid_bands": {"fermi_level_above_the_conduction_edge_eV": 0.899, "absorption_edge's_rise_eV": 0.951, "optical_mass_in_electron_masses": 0.174, "unscreened_plasma_energy_eV": 1.34, "states_at_the_fermi_level_per_eV_cm3": 1.9e+21}}, "band_at_the_fermi_surface": {"slope_over_the_undoped_band's": 0.99, "at_each_pair_of_k_points": [1.0, 1.0, 1.0, 0.98], "with_only_the_seven_nearest_put_down_to_the_array": 0.99, "with_the_array's_own_slowing": 0.99, "weight_kept_percent": 95, "on_the_dopant_percent": 2.8, "mostly_in_its_shell": "s", "on_the_replaced_atom_when_undoped_percent": 0.7}, "scattering_potential_for_electrons_eV_ang3": 320.0}, "LAK, a meta-GGA made for gaps and bonding": {"k_mesh": "3×3×3, through Γ", "spin": "It was run without spin.", "outcome": "Each dopant gives 1 free electron to the host's conduction band, or 2.3×10²⁰ cm⁻³.", "gap_change_eV": -0.081, "conduction_edge": {"shift_eV": -0.103, "weight_kept_percent": 89, "on_the_dopant_percent": 2.4, "split_between": [{"shift_eV": -0.103, "weight_percent": 89}, {"shift_eV": 0.415, "weight_percent": 9}]}, "valence_edge": {"shift_eV": -0.021, "weight_kept_percent": 98, "on_the_dopant_percent": 0.1}, "free_electrons": {"with_the_dopant": {"fermi_level_above_the_conduction_edge_eV": 0.807, "fermi_level_above_the_valence_edge_eV": 1.072, "absorption_edge's_rise_eV": 0.762, "optical_mass_in_electron_masses": 0.164, "unscreened_plasma_energy_eV": 1.38}, "undoped_in_a_uniform_background": {"gap_change_eV": -0.003, "fermi_level_above_the_conduction_edge_eV": 0.762, "absorption_edge's_rise_eV": 0.795, "optical_mass_in_electron_masses": 0.164, "unscreened_plasma_energy_eV": 1.38}, "undoped_with_rigid_bands": {"fermi_level_above_the_conduction_edge_eV": 0.763, "absorption_edge's_rise_eV": 0.798, "optical_mass_in_electron_masses": 0.164, "unscreened_plasma_energy_eV": 1.38, "states_at_the_fermi_level_per_eV_cm3": 1.9e+21}}, "band_at_the_fermi_surface": {"slope_over_the_undoped_band's": 1.0, "at_each_pair_of_k_points": [1.0, 1.0, 1.0], "with_only_the_seven_nearest_put_down_to_the_array": 1.0, "with_the_array's_own_slowing": 1.0, "weight_kept_percent": 94, "on_the_dopant_percent": 2.2, "mostly_in_its_shell": "s", "on_the_replaced_atom_when_undoped_percent": 0.8}, "notes": ["At some of the sampled k-points the unfolded band isn't well defined, and the values rest on the others."]}, "no_result": {"HSE06": "It wasn't run in this cell."}}, "run_times": ["PBEsol relaxation of a doped cell in VASP, 6 runs (64 atoms): 272 to 770 s each on 8 vCPUs (AMD EPYC, Intel Xeon).", "r²SCAN relaxation of a doped cell in VASP, 3 runs (64 to 128 atoms): 915 to 3,866 s each on 32 vCPUs (AMD EPYC, Intel Xeon).", "r²SCAN bands of the doped cell in VASP (128 atoms): 3,511 s on 32 vCPUs (Intel Xeon).", "r²SCAN bands of the undoped cell in VASP (128 atoms): 5,148 s on 32 vCPUs (AMD EPYC).", "r²SCAN bands of the undoped cell with carriers in a uniform background in VASP (128 atoms): 4,744 s on 32 vCPUs (Intel Xeon).", "TASK bands of the doped cell in VASP (128 atoms): 6,036 s on 32 vCPUs (AMD EPYC).", "TASK bands of the undoped cell in VASP (128 atoms): 3,675 s on 32 vCPUs (Intel Xeon).", "TASK bands of the undoped cell with carriers in a uniform background in VASP (128 atoms): 7,038 s on 32 vCPUs (Intel Xeon).", "LAK bands of the doped cell in VASP (128 atoms): 4,158 s on 32 vCPUs (AMD EPYC).", "LAK bands of the undoped cell in VASP (128 atoms): 3,340 s on 32 vCPUs (Intel Xeon).", "LAK bands of the undoped cell with carriers in a uniform background in VASP (128 atoms): 8,158 s on 32 vCPUs (Intel Xeon).", "r²SCAN stress of the doped cell in VASP (128 atoms): 3,649 s on 32 vCPUs (AMD EPYC).", "r²SCAN stress of the undoped cell in VASP (128 atoms): 5,596 s on 32 vCPUs (AMD EPYC)."]}